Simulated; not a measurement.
{"formula": "Ta2NiRu", "space_group": "I4/mmm", "property": "optical response and colour of a metal", "method": {"name": "r²SCAN", "program": "dft", "known_error": "In our tests on 21 metals, its reflectance near 633 nm missed the measured one by 4 percentage points in the median, but by 19 to 28 in copper, TiN and AuAl₂, and in an earlier test by 38 in VN."}, "notes": ["The spectrum is that of independent particles, without local fields or spin–orbit coupling. The free electrons' damping isn't calculated, but taken as 0.1 eV. The transitions between bands are smeared by 0.1 eV, and their lifetimes, which would smooth peaks and dips, are left out.", "A reflectance is a flat surface's at normal incidence, and the colour is that of its mirror reflection in daylight. They and ε are means over polarisations. The film is free-standing and has that mean ε, and the sunlight is AM1.5G. The sphere is far smaller than the wavelength, and a value for a range is a mean over photon energy.", "The lowest plasmon is taken as the first energy at which ε₁ rises through zero with an ε₂ under 2, or under 5 if that zero is sharp. The strongest peak of energy loss can lie far higher. Over 8 eV ε₁ often grazes zero, so the plasmon can be many eV wide, and another zero could have counted. Its energy hasn't been tested against measurement."], "values": {"unscreened_plasma_energy_of_free_electrons_eV": 5.64, "least_unscreened_plasma_energy_over_polarisations_eV": 4.22, "polarisation_of_plasmon_and_onset": "across c", "lowest_plasmon_eV": 16.05, "interband_onset_eV": null, "reflectance_percent": {"450 nm": 58, "550 nm": 60, "633 nm": 60, "650 nm": 59}, "permittivity_at_633_nm": {"ε1": 0.67, "ε2": 30}, "interband_ε2": {"0.5 eV": 66, "0.75 eV": 55, "1 eV": 49, "1.25 eV": 35, "1.5 eV": 31, "2 eV": 30, "3 eV": 17, "5 eV": 11}, "colour_CIELAB": {"L*": 82, "a*": -1, "b*": 1, "C*": 2}, "sunlight_absorbed_by_an_opaque_piece_percent": 36, "daylight_through_a_10_nm_film_percent": 15, "width_of_hyperbolic_range_eV": 0.0, "absorption_of_a_small_sphere_in_water_um2_per_um3": {"400 to 700 nm": 11, "700 to 1350 nm": 4.1}, "mean_interband_ε2_from_800_to_2500_nm": 46}, "structure": {"cell": {"a": 4.043, "c": 7.297}, "sites": [["Ta", "4d", 0, 0.5, 0.25], ["Ni", "2a", 0, 0, 0], ["Ru", "2b", 0, 0, 0.5]], "relaxed_in": "r²SCAN", "starting_structure": "a calculated one from the Alexandria database"}, "ground_state": {"method": "r²SCAN", "program": "dft", "energy_above_hull_meV_per_atom": 112, "magnetic_order": "none"}, "notes_on_the_results": {"notes": ["The free electrons' plasma energy is 5.64 eV (6.2 across c and 4.2 along c). The plasmon is given for light polarised across c, where the crystal conducts best. That polarisation's ε₁ first rises through zero at 1.71 eV, but with an ε₂ of 28 that is too damped to count as a plasmon. The lowest zero that is sharp, or has little loss, is the plasmon at 16.05 eV.", "For light polarised across c, the ε₂ of the transitions between bands is already over 1 at 0.3 eV, the lowest energy that is looked at, so no onset is given. A clear window, in which it stays under 1 just above the plasmon, is looked for only where the plasmon lies under 5 eV.", "At 633 nm, by axis, ε is 1.7 + 30i across c and −1.4 + 30i along c.", "The absorption of a small sphere of it in water has no strong, clear peak between 0.5 and 5 eV, but rises to 43 μm² per μm³ by 5 eV. The sphere's plasmon needs ε₁ near −3.5 and a small ε₂.", "From 3.53 eV to 4.20 eV, ε₁ is negative for one polarisation and positive for another, and that is the widest of several such stretches. But to count as hyperbolic it has to be larger in size than ε₂ in both, and no such range is 0.05 eV wide. Within that stretch it comes nearest at 3.80 eV, where ε is −4.1 + 16i across c and 2.1 + 15i along c."]}, "run_times": {"this_property": ["r²SCAN single point with independent-particle optics (4 atoms, 972 k-points, 486-point k-mesh for the optics, 71 bands, k·p interpolation between the k-points): 66 s on 4 vCPUs (Intel Xeon)."]}}